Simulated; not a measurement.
{"formula": "Fe", "space_group": "Im-3m", "property": "relaxed structure and ground state", "method": {"name": "PBE0", "program": "dft", "in_general": "The crystal is relaxed with density functional theory in a plane-wave PAW code, using PBE0, a hybrid functional with a quarter of exact exchange, with spin. DFT starts from a learned potential's guess (PET-MAD or PET-OMat) where that lies near the starting structure, and from the starting structure too where the guess goes far. A few collinear magnetic orders are tried wherever a moment survives, and the relaxation keeps the starting symmetry unless such an order lowers it. All this is at 0 K, for perfectly ordered crystals, without zero-point energy, spin–orbit coupling, a Hubbard U or long-range dispersion forces. Here r²SCAN relaxes each crystal first and searches its magnetic orders. PBE0 then relaxes it again on a coarser k-mesh, and its energy is corrected to the usual mesh by the change that r²SCAN shows between the two. In HSE06, where we tested it, that leaves an error of about 2 meV per atom in an insulator, and up to 20 in a metal. Where both functionals give a crystal no moments and a gap of over 0.15 eV, and r²SCAN shows that the coarser mesh displaces its structure, that is corrected in the same way.", "caveats": ["In a magnetic alloy or element, PBE0 has several states of the d orbitals, and one of lower symmetry may lie below this one. In our tests in HSE06 one did in four of eight such metals, by 0.04 to 0.21 eV per atom. Opposed spins can themselves lower the symmetry and reach such a state, so the difference between the two orders may be off by as much."]}, "notes": ["In a magnetic alloy or element, PBE0 has several states of the d orbitals, and one of lower symmetry may lie below this one. In our tests in HSE06 one did in four of eight such metals, by 0.04 to 0.21 eV per atom. Opposed spins can themselves lower the symmetry and reach such a state, so the difference between the two orders may be off by as much.", "PBE0 began from r²SCAN's result, and ran on a coarser k-mesh. Its energy is corrected to the usual mesh by the change that r²SCAN shows between the two, which in a metal leaves it uncertain by 5 to 20 meV per atom."], "values": {"volume_Å3_per_atom": 12.31, "density_g_per_cm3": 7.53, "formation_energy_eV_per_atom": 0.002, "band_gap_eV": 0.0, "magnetic_order": "ferromagnetic", "net_spin_moment_μB_per_formula_unit": 2.87, "largest_atomic_spin_moment_μB": 3.1}, "structure": {"cell": {"a": 2.909}, "sites": [["Fe", "2a", 0, 0, 0]], "relaxed_in": "PBE0", "starting_structure": "a measured one from the Crystallography Open Database", "before_relaxation": {"space_group": "Im-3m", "cell": {"a": 2.865}, "sites": [["Fe", "2a", 0, 0, 0]]}}, "measured": ["Measured at 298 K: a = 2.865 Å (Zhang and Guyot, Physics and Chemistry of Minerals, 1999; COD 9006587). The relaxed volume is 4.7% larger."], "notes_on_the_results": {"notes": ["Relaxed Fe: space group Im-3m, 1 atom in the primitive cell, 12.31 Å³ per atom, 7.53 g/cm³", "Neighbours: Fe has 14 Fe (8 at 2.52 and 6 at 2.91 Å).", "Formation energy: 0.002 eV per atom, from ferromagnetic bcc Fe (space group Im-3m).", "Magnetism: ferromagnetic, with a net moment of 2.87 μB per formula unit (μ₀M = 2.716 T). The moments within atomic spheres, whose radii are about 0.4 of each atom's shortest bond and so grow with it, are Fe 3.10 μB. r²SCAN searched the magnetic orders from seven collinear starts, and its best with opposed spins was then relaxed in PBE0 too. In PBE0 that lies 314 meV per Fe above parallel spins, give or take 20 on these k-meshes. In r²SCAN itself, the best order with opposed spins lies 365 meV per Fe above parallel spins.", "r²SCAN had relaxed the crystal to 11.77 Å³ per atom.", "Band gap (PBE0): none, so it is a metal."]}, "run_times": {"this_calculation": ["r²SCAN single point, 15 runs: from 1 s (1 atom, 10×10×10 k-mesh, spin-polarised) to 17 s (4 atoms, 2,000 k-points, spin-polarised, light settings) on 4 vCPUs, summing to 84 s.", "r²SCAN relaxation, 2 runs (1 atom, spin-polarised): 19 s (20×20×20 k-mesh, 7 steps) and 24 s (16,384 k-points, 4 steps) on 4 vCPUs (Intel Xeon).", "r²SCAN relaxation, 5 runs (spin-polarised): from 34 s (2 atoms, 3,872 k-points, 14 steps) to 1.8 min (2 atoms, 8,664 k-points, 7 steps) on 16 vCPUs (Intel Xeon), summing to 5.2 min.", "PBE0 single point, 4 runs (spin-polarised): from 1.9 min (1 atom, 16×16×16 k-mesh) to 6.6 min (2 atoms, 2,048 k-points) on 16 vCPUs, summing to 17 min.", "PBE0 relaxation, 3 runs (spin-polarised): from 5.5 min (1 atom, 16×16×16 k-mesh, 5 steps) to 20 min (2 atoms, 2,048 k-points, 6 steps) on 16 vCPUs, summing to 41 min.", "Together these used 17 vCPU-hours."]}}